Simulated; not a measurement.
{"formula": "Ba4CaF10", "space_group": "I4/m", "property": "electric field gradients and quadrupole couplings", "method": {"name": "r²SCAN", "program": "dft", "known_error": "In our tests on 74 crystals, 83 quadrupole couplings of various elements lay typically 10% from the measured ones, and within 25% four times in five, though small ones can be far off."}, "notes": ["The gradients are for atoms at rest. Vzz is the tensor's principal value of largest size. A coupling is the size of eQVzz/h, for the isotope's tabulated quadrupole moment Q (Stone, IAEA, INDC(NDS)-0833, 2021). A site's number counts its element's sites in the structure's order.", "The remaining notes are on the crystal's structure and ground state.", "The gap of a halide in r²SCAN is typically 25 to 35% too narrow, by our tests."], "structure": {"cell": {"a": 9.548, "c": 6.061}, "sites": [["Ba", "8h", 0.2044, 0.3981, 0], ["Ca", "2a", 0, 0, 0], ["F", "4d", 0, 0.5, 0.25], ["F", "16i", 0.0938, 0.1874, 0.2326]], "relaxed_in": "r²SCAN", "starting_structure": "a calculated one from the Alexandria database"}, "values": {"sites": {"Ba": {"Vzz_1e21_V_per_m2": 3.75, "asymmetry": 0.72, "Vzz_axis": "at right angles to c", "isotope": "137Ba", "quadrupole_coupling_size_MHz": 21.4, "highest_NQR_line_MHz": 11.6}, "Ca": {"Vzz_1e21_V_per_m2": 0.044, "asymmetry": 0.0, "isotope": "43Ca", "quadrupole_coupling_size_MHz": 0.043, "highest_NQR_line_MHz": 0.009}, "F1": {"Vzz_1e21_V_per_m2": -0.21, "asymmetry": 0.0}, "F2": {"Vzz_1e21_V_per_m2": 1.22, "asymmetry": 0.31}}}, "ground_state": {"method": "r²SCAN", "program": "dft", "energy_above_hull_meV_per_atom": 31, "magnetic_order": "none"}, "run_times": {"this_property": ["r²SCAN single point with electric field gradients (15 atoms, 160 k-points): 11 s on 4 vCPUs (AMD EPYC)."]}}